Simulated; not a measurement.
{"formula": "CaCu3Ni4O12", "space_group": "Im-3", "property": "Bader charges", "method": {"name": "r²SCAN+U (U = 3 eV on Cu and 2.4 eV on Ni), with Bader's analysis of the density", "program": "our DFT code", "known_error": "In our tests on over 100 crystals, our DFT code's and VASP's mean charges of an element differed by 0.01 e in the median, and by about 0.3 e at most, in perchlorates, where our DFT code's match a calculation with all the electrons."}, "notes": ["A Bader charge is not an oxidation state: in a salt it's usually smaller, and in an alloy it also counts how the atoms share the space.", "Our own script averages the atoms' charges, and gives any maximum of the density on a bond between two like atoms of a non-metal or metalloid to those atoms.", "Electrons between the atoms, as in an electride, count as an atom's unless the density has a maximum there.", "The remaining notes are on the crystal's structure and ground state.", "r²SCAN+U can choose the wrong magnetic order, or give one to a crystal that really has none."], "caution": "The crystal's structure or ground state is in some doubt; see the notes after the results.", "values": {"mean_charges_e": {"Ca": 1.62, "Cu": 1.32, "Ni": 1.51, "O": -0.97}, "mean_basin_volumes_Å3": {"Ca": 10.4, "Cu": 8.5, "Ni": 7.1, "O": 10.0}}, "structure": {"cell": {"a": 7.163}, "sites": [["Ca", "2a", 0, 0, 0], ["Cu", "6b", 0, 0.5, 0.5], ["Ni", "8c", 0.25, 0.25, 0.25], ["O", "24g", 0, 0.1747, 0.3098]], "relaxed_in": "r²SCAN+U (U = 3 eV on Cu and 2.4 eV on Ni)", "starting_structure": "a calculated one from the Materials Project"}, "ground_state": {"method": "r²SCAN+U", "program": "our DFT code", "energy_above_hull_meV_per_atom": 54, "magnetic_order": "ferromagnetic"}, "notes_on_the_results": {"notes": ["The remaining notes are on the crystal's structure and ground state.", "The crystal comes out as a metal with its U, which suits insulators: a U favours moments, and an order of charges or orbitals that would open a gap can be missed."]}, "run_times": {"this_property": ["Our DFT code, r²SCAN+U single point with Bader charges (20 atoms, 8×8×8 k-mesh, spin-polarised): 34 s on 16 vCPUs (AMD EPYC)."]}}